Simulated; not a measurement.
{"formula": "TlBiIn2Br6", "space_group": "P2_1/c", "property": "electric field gradients and quadrupole couplings", "method": {"name": "r²SCAN+rVV10", "program": "dft", "known_error": "In our tests on 74 crystals, 83 quadrupole couplings of various elements lay typically 10% from the measured ones, and within 25% four times in five, though small ones can be far off."}, "notes": ["The gradients are for atoms at rest. Vzz is the tensor's principal value of largest size. A coupling is the size of eQVzz/h, for the isotope's tabulated quadrupole moment Q (Stone, IAEA, INDC(NDS)-0833, 2021, and for Bi arXiv:2503.19488). A site's number counts its element's sites in the structure's order. The gradients are calculated with harder PAW data than usual, which can change the gradients at elements other than Bi by about a tenth.", "Spin–orbit coupling is left out, which can move the gradients at and beside Tl, Bi and In. In our tests it moved some heavy elements' by next to nothing, and Bi's in Bi₂Se₃ by over half.", "The remaining notes are on the crystal's structure and ground state.", "Without spin–orbit coupling, the gap in r²SCAN+rVV10 of a compound of Pb, Bi or Po can be far wider than the real one, as it is in PbTe and Bi₂Te₃.", "With spin–orbit coupling a gap in r²SCAN+rVV10 is usually too narrow, so it needn't be nearer the real one than the gap without."], "caution": "Some of these results are doubtful; see the notes after them.", "structure": {"cell": {"a": 7.248, "b": 8.727, "c": 12.582, "beta": 119.98}, "sites": [["Tl", "2a", 0, 0, 0], ["Bi", "2d", 0.5, 0, 0.5], ["In", "4e", 0.1936, 0.0906, 0.7434], ["Br", "4e", 0.1186, 0.1577, 0.4522], ["Br", "4e", 0.2827, 0.7123, 0.4204], ["Br", "4e", 0.4239, 0.0726, 0.2594]], "relaxed_in": "r²SCAN+rVV10", "starting_structure": "a calculated one from the Alexandria database"}, "values": {"sites": {"Tl": {"Vzz_1e21_V_per_m2": 5.59, "asymmetry": 0.72}, "Bi": {"Vzz_1e21_V_per_m2": -6.82, "asymmetry": 0.05, "Vzz_axis": "towards a neighbouring Br", "isotope": "209Bi", "quadrupole_coupling_size_MHz": 69.6, "highest_NQR_line_MHz": 11.6}, "In": {"Vzz_1e21_V_per_m2": 1.94, "asymmetry": 0.99, "isotope": "115In", "quadrupole_coupling_size_MHz": 36.3, "highest_NQR_line_MHz": 5.53}, "Br1": {"Vzz_1e21_V_per_m2": 18.4, "asymmetry": 0.34, "isotope": "79Br", "quadrupole_coupling_size_MHz": 138, "highest_NQR_line_MHz": 70.1}, "Br2": {"Vzz_1e21_V_per_m2": 23.7, "asymmetry": 0.13, "isotope": "79Br", "quadrupole_coupling_size_MHz": 177, "highest_NQR_line_MHz": 88.8}, "Br3": {"Vzz_1e21_V_per_m2": 16.1, "asymmetry": 0.77, "isotope": "79Br", "quadrupole_coupling_size_MHz": 120, "highest_NQR_line_MHz": 65.5}}}, "ground_state": {"method": "r²SCAN+rVV10", "program": "dft", "energy_above_hull_meV_per_atom": 77, "magnetic_order": "none"}, "notes_on_the_results": {"notes": ["Among the atoms of Bi, Vzz lies along 2 different directions.", "By Löwdin's projections, Bi's p orbital along the axis of Vzz holds 0.69 electrons, and the two across it 0.66 each on average. These counts move charge from anions to cations, so they compare only between sites with like neighbours, and to about 0.03 electron. In our tests an imbalance of under 0.2 electron followed the gradient poorly.", "Where the asymmetry is near 1, Vzz's sign and axis say little."]}, "run_times": {"this_property": ["r²SCAN+rVV10 single point with electric field gradients (20 atoms, 60 k-points, 800 eV cutoff): 72 s on 16 vCPUs (Intel Xeon).", "r²SCAN+rVV10 single point (20 atoms, 60 k-points): 12 s on 16 vCPUs (AMD EPYC).", "Together these used 22 vCPU-minutes."]}}